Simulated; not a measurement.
{"formula": "Al11S16", "space_group": "P-4m2", "property": "optical response and colour of a metal", "method": {"name": "r²SCAN", "program": "dft", "known_error": "In our tests on 21 metals, its reflectance near 633 nm missed the measured one by 4 percentage points in the median, but by 19 to 28 in copper, TiN and AuAl₂, and in an earlier test by 38 in VN."}, "notes": ["The spectrum is that of independent particles, without local fields or spin–orbit coupling. The free electrons' damping isn't calculated, but taken as 0.1 eV. The transitions between bands are smeared by 0.1 eV, and their lifetimes, which would smooth peaks and dips, are left out.", "A reflectance is a flat surface's at normal incidence, and the colour is that of its mirror reflection in daylight. They and ε are means over polarisations. The film is free-standing and has that mean ε, and the sunlight is AM1.5G. The sphere is far smaller than the wavelength, and a value for a range is a mean over photon energy.", "The lowest plasmon is taken as the first energy at which ε₁ rises through zero with an ε₂ under 2, or under 5 if that zero is sharp. The strongest peak of energy loss can lie far higher."], "values": {"unscreened_plasma_energy_of_free_electrons_eV": 2.23, "least_unscreened_plasma_energy_over_polarisations_eV": 2.0, "polarisation_of_plasmon_and_onset": "across c", "lowest_plasmon_eV": 1.05, "interband_onset_eV": null, "width_of_clear_window_above_plasmon_eV": 3.39, "reflectance_percent": {"450 nm": 19, "550 nm": 16, "633 nm": 14, "650 nm": 13}, "permittivity_at_633_nm": {"ε1": 4.7, "ε2": 0.16}, "interband_ε2": {"0.5 eV": 3.6, "0.75 eV": 2.7, "1 eV": 0.56, "1.25 eV": 0.29, "1.5 eV": 0.34, "2 eV": 0.1, "3 eV": 0.48, "5 eV": 3.5}, "colour_CIELAB": {"L*": 46, "a*": -1, "b*": -6, "C*": 6}, "sunlight_absorbed_by_an_opaque_piece_percent": 80, "daylight_through_a_10_nm_film_percent": 93, "width_of_hyperbolic_range_eV": 0.0, "absorption_of_a_small_sphere_in_water_um2_per_um3": {"400 to 700 nm": 0.84, "700 to 1350 nm": 4.3}, "mean_interband_ε2_from_800_to_2500_nm": 1.5}, "structure": {"cell": {"a": 7.042, "c": 9.979}, "sites": [["Al", "1a", 0, 0, 0], ["Al", "2g", 0, 0.5, 0.2547], ["Al", "4j", 0.2715, 0, 0.3753], ["Al", "4k", 0.2506, 0.5, 0.8644], ["S", "4j", 0.2314, 0, 0.6182], ["S", "4j", 0.2625, 0, 0.1291], ["S", "4k", 0.2398, 0.5, 0.6334], ["S", "4k", 0.2626, 0.5, 0.1156]], "relaxed_in": "r²SCAN", "starting_structure": "a guess, made by putting other elements into another crystal's structure, and relaxing or resizing it with learned potentials"}, "ground_state": {"method": "r²SCAN", "program": "dft", "energy_above_hull_meV_per_atom": 30, "magnetic_order": "none"}, "notes_on_the_results": {"notes": ["The free electrons' plasma energy is 2.23 eV (2.3 across c and 2.0 along c). The plasmon is given for light polarised across c, where the crystal conducts best. With the transitions between bands, the lowest plasmon lies at 1.05 eV, where that polarisation's ε₁ rises through zero and ε₂, with the free electrons' part, is 0.69. By axis, the lowest plasmons are: 1.05 eV across c and 1.00 eV along c.", "Up to 8 eV, the mean ε₂ of the transitions between bands has local peaks of 0.66 at 2.9 eV and 13 at 6.8 eV. For light polarised across c, the ε₂ of the transitions between bands is already over 1 at 0.3 eV, the lowest energy that is looked at, so no onset is given. But it falls under 1 higher up. Counting only energies below 5 eV, it stays there longest from 0.93 eV, and that stretch ends at 4.44 eV. It stays under 1 from the plasmon up to 4.44 eV, which is a clear window of 3.39 eV.", "Between 0.5 and 5 eV, a small sphere of it in water absorbs with its most prominent peak at 0.88 eV, where its cross-section for each volume is 34 μm² per μm³ and ε is −2.7 + 2.2i for the polarisation that absorbs most. The sphere's plasmon needs ε₁ near −3.5 and a small ε₂.", "From 7.75 eV to 7.87 eV, ε₁ is negative for one polarisation and positive for another. But to count as hyperbolic it has to be larger in size than ε₂ in both, and no such range is 0.05 eV wide. Within that stretch it comes nearest at 7.79 eV, where ε is 0.34 + 11i across c and −0.38 + 10i along c.", "The remaining notes are on the crystal's structure and ground state.", "The ground state's Fermi level lies about 0.6 eV above a gap of about 2.1 eV, with 1 electron between them for every 27 atoms."]}, "run_times": {"this_property": ["r²SCAN single point with independent-particle optics (27 atoms, 108 k-points, 212 bands, k·p interpolation between the k-points): 40 s on 16 vCPUs (AMD EPYC)."]}}